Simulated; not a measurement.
{"formula": "Pb2YInS5", "space_group": "Cmc2_1", "property": "orbital make-up of the electronic states", "method": {"name": "r²SCAN+rVV10, with Löwdin's projections of the states", "program": "our DFT code", "known_error": "In our tests on 61 crystals, our DFT code and VASP agreed within 0.05 eV on a centre and 1 point on a share nine times in ten, but another choice of orbitals often changes a share by 10 to 60% of itself, and typically moves a centre by 0.1 eV, or by 0.3 for an early metal's d and 0.7 for a metal's p."}, "notes": ["Our DFT code projects the states on free atoms' orbitals, made orthogonal by Löwdin's method, and our own script averages over energy, so counts and shares are approximate.", "A shell's centre is the mean energy of the middle 80% of its filled states, over all its element's atoms, and its marks are the means around their 10% and 90% points. Its count includes its share of the bonds, so a formally empty shell has one too.", "Energies are from the valence-band top, and states are counted down to −17 eV. A shell may have gaps between its marks, so its centre is a mean and needn't be a level. Weight in a distant band can pull a mark far out, and the centre too.", "The shares of the highest filled and the lowest empty state are means over any states that are degenerate with them. Those within 0.3 eV can differ, since a flatter band nearby can outweigh that state.", "The rest of the states lies in shells that aren't named, such as most elements' outer s, or in no orbital, as between the atoms. Most metals' empty p shells aren't projected on, so their neighbours' counts and shares take in part of that weight.", "The d shell of Y is wide enough to take in part of the neighbours' states, so its weight in the filled states can be too high.", "These states are calculated without spin–orbit coupling, which would split In 5p and Pb 6p.", "The remaining notes are on the crystal's structure and ground state.", "Without spin–orbit coupling, the gap in r²SCAN+rVV10 of a compound of Pb, Bi or Po can be far wider than the real one, as it is in PbTe and Bi₂Te₃.", "With spin–orbit coupling a gap in r²SCAN+rVV10 is usually too narrow, so it needn't be nearer the real one than the gap without."], "values": {"filled_shells": {"Pb 6s": {"electrons_per_atom": 1.9, "centre_eV": -6.71, "lower_mark_eV": -8.8, "upper_mark_eV": -1.2}, "Pb 6p": {"electrons_per_atom": 1.4, "centre_eV": null, "lower_mark_eV": null, "upper_mark_eV": -1.2}, "Y 4d": {"electrons_per_atom": 1.7, "centre_eV": null, "lower_mark_eV": null, "upper_mark_eV": -1.1}, "In 5s": {"electrons_per_atom": 0.9, "centre_eV": -6.43, "lower_mark_eV": -12.7, "upper_mark_eV": -3.7}, "In 5p": {"electrons_per_atom": 1.6, "centre_eV": null, "lower_mark_eV": null, "upper_mark_eV": -1.7}, "S 3p": {"electrons_per_atom": 4.7, "centre_eV": -2.01, "lower_mark_eV": -4.4, "upper_mark_eV": -0.7}}, "shares_within_0.3_eV_of_the_valence_band_top_percent": {"S 3p": 78, "Pb 6s": 15, "Pb 6p": 3, "Y 4d": 2, "the rest": 2}, "shares_within_0.3_eV_of_the_conduction_band_bottom_percent": {"Pb 6p": 42, "In 5s": 18, "S 3p": 14, "Y 4d": 9, "In 5p": 1, "the rest": 16}, "shares_of_the_highest_filled_state_percent": {"S 3p": 75, "Pb 6s": 19, "Y 4d": 2, "Pb 6p": 1, "the rest": 2}, "shares_of_the_lowest_empty_state_percent": {"Pb 6p": 41, "In 5s": 21, "S 3p": 12, "Y 4d": 8, "the rest": 17}}, "structure": {"cell": {"a": 3.985, "b": 17.372, "c": 12.707}, "sites": [["Pb", "4a", 0, 0.1206, 0], ["Pb", "4a", 0, 0.1322, 0.3595], ["Y", "4a", 0, 0.2096, 0.6498], ["In", "4a", 0, 0.4568, 0.2294], ["S", "4a", 0, 0.048, 0.6145], ["S", "4a", 0, 0.2857, 1.0027], ["S", "4a", 0, 0.3158, 0.2936], ["S", "4a", 0, 0.3641, 0.6575], ["S", "4a", 0, 0.4836, 0.8998]], "relaxed_in": "r²SCAN+rVV10", "starting_structure": "a calculated one from the Alexandria database"}, "ground_state": {"method": "r²SCAN+rVV10", "program": "our DFT code", "energy_above_hull_meV_per_atom": 20, "magnetic_order": "none"}, "notes_on_the_results": {"notes": ["Part of Pb 6p lies far down, among the s bands, which pull its lower mark down to −12.0 eV, and can pull its centre too, which comes out at −3.70 eV, so neither is given as a value.", "Part of Y 4d lies far down, among the s bands, which pull its lower mark down to −11.8 eV, and can pull its centre too, which comes out at −3.53 eV, so neither is given as a value.", "Part of In 5p lies far down, among the s bands, which pull its lower mark down to −12.4 eV, and can pull its centre too, which comes out at −5.98 eV, so neither is given as a value."]}, "run_times": {"this_property": ["Our DFT code, r²SCAN+rVV10 single point with density of states (18 atoms, 147 k-points, 980-point k-mesh for the density of states): 2.1 min on 16 vCPUs (Intel Xeon)."]}}